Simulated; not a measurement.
{"material": "amorphous Hf₀.₇Nb₀.₃O₂.₁₅ on monolayer WS₂", "family": "amorphous insulators on monolayer channels", "design": {"channel": "WS2", "host": "Hf", "guest": "Nb", "share": 0.3, "nitrogen": 0}, "what": "one cell of amorphous Hf₀.₇Nb₀.₃O₂.₁₅", "formula": "Hf23Nb10O71", "method": "Quenched from the melt with the learned potential PET-MAD, which also gave the vibrations, and relaxed with its cell in r²SCAN (our DFT code). The gap with vibrations is from one snapshot, so its difference from the gap at rest is noisy. A gap is at Γ. It passes over one filled level for every 20 anions, and up to as many empty ones that are spread over fewer than ten atoms. The optical permittivity is from r²SCAN in VASP.", "check_against_measurements": {"summary": "This method failed its check, against 20 barriers for holes by photoemission on MoS₂ and WS₂ of one or more layers. A change of insulator was 1.31 eV off (root mean square), where 0.5 was allowed and predicting no change gives 1.28. The values were 1.0 eV off, and the worst, one each of TiO₂ and ZnO, 2.5 eV. Three changes of channel on silica were 0.95 eV off, against 0.57. Six conduction edges by internal photoemission were from 0.4 eV too low to 1.4 eV too high. These figures are from before hydrogen was tethered to the anions in the melt. The channel's gap, which the barrier for electrons subtracts, is unchecked, as are the density, the permittivity and the bonds.", "properties": {}}, "caveats": ["By our own rule, a cell is partly crystallised if its cations' strongest Bragg peak is over half a perfect crystal's. Glassy ones have 0.15 to 0.4 of it, and some lie between.", "The hybrid's gaps of these glasses can miss those of real films by about 2 eV either way. Silica's is 9.9 eV against a measured 8.9 (Afanas'ev and Stesmans, 2000)."], "quench_ps": 13.8, "partly_crystallised": false, "density_g_cm3": 6.399, "optical_permittivity_zz": 3.722, "gap_ev": {"r2scan": 3.815, "hse06": 5.041, "dielectric_dependent_pbe0": 5.986, "dielectric_dependent_pbe0_with_vibrations": 5.918}, "cations": {"Hf": {"anions_around": 5.957, "median_bond_angstrom": 2.086}, "Nb": {"anions_around": 5.1, "median_bond_angstrom": 1.932}}, "largest_force_left_ev_angstrom": 0.041, "structure_from_learned_potential": {"lattice_angstrom": [[11.729, 0.0, 0.0], [0.0, 11.729, 0.0], [0.0, 0.0, 11.729]], "sites_fractional": [["O", 0.1976, 0.7119, 0.4792], ["Hf", 0.7428, 0.0152, 0.4217], ["Hf", 0.0197, 0.0778, 0.3461], ["O", 0.656, 0.158, 0.469], ["Hf", 0.313, 0.6945, 0.3678], ["O", 0.0501, 0.5131, 0.8075], ["O", 0.1377, 0.9039, 0.0744], ["Hf", 0.6313, 0.3223, 0.4028], ["O", 0.0573, 0.3236, 0.6765], ["O", 0.8933, 0.9522, 0.3291], ["Hf", 0.5668, 0.7873, 0.4777], ["O", 0.3503, 0.0397, 0.849], ["O", 0.7165, 0.0678, 0.2575], ["O", 0.419, 0.4378, 0.1045], ["O", 0.3693, 0.5735, 0.4883], ["Hf", 0.8019, 0.8628, 0.2081], ["O", 0.9503, 0.5724, 0.6042], ["O", 0.3228, 0.4462, 0.8346], ["Hf", 0.4936, 0.8089, 0.1829], ["O", 0.0845, 0.2037, 0.4693], ["O", 0.2384, 0.3195, 0.077], ["Hf", 0.0734, 0.1765, 0.8099], ["O", 0.6603, 0.2106, 0.8429], ["O", 0.9139, 0.4079, 0.1209], ["O", 0.6388, 0.8878, 0.1347], ["O", 0.3967, 0.8074, 0.4719], ["O", 0.4927, 0.7117, 0.6321], ["O", 0.4754, 0.9864, 0.245], ["O", 0.316, 0.8246, 0.2433], ["O", 0.0041, 0.2574, 0.2884], ["Nb", 0.2043, 0.9964, 0.5725], ["Nb", 0.4995, 0.1103, 0.5444], ["Nb", 0.4502, 0.9657, 0.9324], ["O", 0.5115, 0.8438, 0.8548], ["O", 0.3107, 0.6079, 0.0013], ["O", 0.4748, 0.2516, 0.4631], ["O", 0.8258, 0.3911, 0.8546], ["Nb", 0.9546, 0.232, 0.5668], ["O", 0.5935, 0.9621, 0.5312], ["Hf", 0.447, 0.6937, 0.9214], ["O", 0.7662, 0.2165, 0.0368], ["O", 0.6217, 0.408, 0.9686], ["O", 0.3203, 0.6985, 0.8007], ["O", 0.9938, 0.2862, 0.9224], ["O", 0.8401, 0.5713, 0.9876], ["Nb", 0.5887, 0.2564, 0.9783], ["Hf", 0.8637, 0.2543, 0.1763], ["O", 0.9025, 0.1812, 0.7128], ["O", 0.2323, 0.2414, 0.8187], ["Hf", 0.282, 0.193, 0.9776], ["Hf", 0.5765, 0.5647, 0.6507], ["O", 0.4736, 0.4288, 0.646], ["Hf", 0.2171, 0.5656, 0.8553], ["Nb", 0.2558, 0.9535, 0.1612], ["O", 0.8473, 0.7078, 0.2059], ["Hf", 0.3761, 0.3158, 0.7418], ["O", 0.3912, 0.8498, 0.0382], ["O", 0.6636, 0.4305, 0.5242], ["Nb", 0.1223, 0.3586, 0.3488], ["O", 0.4394, 0.2523, 0.9156], ["O", 0.753, 0.3026, 0.288], ["O", 0.5063, 0.429, 0.3478], ["O", 0.6684, 0.5152, 0.1864], ["O", 0.8499, 0.5287, 0.3626], ["Nb", 0.5864, 0.0595, 0.1642], ["Hf", 0.9985, 0.0088, 0.0333], ["O", 0.1043, 0.4516, 0.4764], ["O", 0.1158, 0.0768, 0.6752], ["Hf", 0.9698, 0.4528, 0.9528], ["O", 0.346, 0.0617, 0.0748], ["O", 0.484, 0.1698, 0.6834], ["Hf", 0.8047, 0.5301, 0.5212], ["Hf", 0.3762, 0.4016, 0.483], ["O", 0.6733, 0.654, 0.5207], ["Hf", 0.5043, 0.5348, 0.2109], ["Hf", 0.7181, 0.5205, 0.8812], ["Hf", 0.8278, 0.2175, 0.8699], ["O", 0.69, 0.8572, 0.3671], ["O", 0.572, 0.0589, 0.9945], ["O", 0.2853, 0.326, 0.603], ["O", 0.1273, 0.5101, 0.0058], ["Hf", 0.3121, 0.7127, 0.6152], ["O", 0.1071, 0.9687, 0.4546], ["O", 0.1368, 0.1029, 0.9575], ["Nb", 0.2613, 0.4793, 0.1112], ["O", 0.886, 0.1059, 0.4766], ["O", 0.5196, 0.6711, 0.0847], ["O", 0.2035, 0.5751, 0.6687], ["O", 0.8768, 0.3576, 0.5273], ["Hf", 0.8269, 0.5447, 0.197], ["O", 0.7348, 0.5444, 0.7115], ["O", 0.3497, 0.0549, 0.5194], ["O", 0.3236, 0.5748, 0.239], ["O", 0.5555, 0.2159, 0.1431], ["O", 0.5589, 0.595, 0.8349], ["O", 0.931, 0.0756, 0.8933], ["O", 0.2421, 0.8675, 0.6502], ["Nb", 0.0735, 0.4842, 0.6379], ["O", 0.9551, 0.1012, 0.1666], ["O", 0.1342, 0.4615, 0.2301], ["O", 0.1723, 0.0454, 0.2551], ["O", 0.2739, 0.3281, 0.3599], ["O", 0.8795, 0.8991, 0.0662], ["O", 0.5091, 0.6996, 0.316]]}, "structure_after_r2scan": {"lattice_angstrom": [[11.786, 0.002, 0.251], [0.002, 11.655, -0.172], [0.251, -0.172, 11.664]], "sites_fractional": [["O", 0.1934, 0.72, 0.4875], ["Hf", 0.743, 0.0154, 0.4231], ["Hf", 0.0199, 0.0757, 0.3433], ["O", 0.6535, 0.1601, 0.4674], ["Hf", 0.3085, 0.6996, 0.3716], ["O", 0.047, 0.5212, 0.8122], ["O", 0.1402, 0.8926, 0.0661], ["Hf", 0.6285, 0.3251, 0.4024], ["O", 0.0561, 0.3277, 0.6781], ["O", 0.8926, 0.9518, 0.3265], ["Hf", 0.5663, 0.7856, 0.4784], ["O", 0.3635, 0.0369, 0.8419], ["O", 0.7185, 0.0636, 0.2572], ["O", 0.418, 0.4359, 0.1019], ["O", 0.3598, 0.576, 0.4859], ["Hf", 0.8012, 0.8649, 0.2035], ["O", 0.9537, 0.579, 0.6066], ["O", 0.3189, 0.4497, 0.8374], ["Hf", 0.4946, 0.8099, 0.1835], ["O", 0.0831, 0.2061, 0.4646], ["O", 0.2354, 0.3172, 0.0767], ["Hf", 0.0763, 0.1734, 0.809], ["O", 0.6632, 0.2076, 0.8463], ["O", 0.9147, 0.4091, 0.1229], ["O", 0.6401, 0.8863, 0.1311], ["O", 0.3953, 0.8092, 0.4788], ["O", 0.4894, 0.7073, 0.6312], ["O", 0.4756, 0.9917, 0.2435], ["O", 0.3147, 0.8268, 0.2456], ["O", 0.0073, 0.2553, 0.2843], ["Nb", 0.205, 0.9866, 0.5664], ["Nb", 0.4975, 0.1129, 0.5424], ["Nb", 0.4547, 0.966, 0.9318], ["O", 0.5173, 0.8378, 0.8573], ["O", 0.3054, 0.6102, 0.0072], ["O", 0.4716, 0.2511, 0.4592], ["O", 0.827, 0.3888, 0.8557], ["Nb", 0.9554, 0.2347, 0.5689], ["O", 0.5911, 0.9639, 0.5325], ["Hf", 0.4447, 0.6918, 0.9242], ["O", 0.7674, 0.2143, 0.0416], ["O", 0.6224, 0.4089, 0.9717], ["O", 0.3194, 0.7011, 0.8075], ["O", 0.9931, 0.2854, 0.9222], ["O", 0.8371, 0.5717, 0.9903], ["Nb", 0.5839, 0.2576, 0.9808], ["Hf", 0.8692, 0.2531, 0.1752], ["O", 0.9065, 0.178, 0.7144], ["O", 0.2346, 0.2391, 0.8174], ["Hf", 0.2818, 0.1894, 0.974], ["Hf", 0.5787, 0.5641, 0.6528], ["O", 0.4689, 0.434, 0.6389], ["Hf", 0.2128, 0.5702, 0.8607], ["Nb", 0.2547, 0.9449, 0.1523], ["O", 0.8466, 0.7097, 0.2064], ["Hf", 0.3736, 0.3198, 0.7378], ["O", 0.3937, 0.8479, 0.0403], ["O", 0.6665, 0.4339, 0.5233], ["Nb", 0.1235, 0.3575, 0.3469], ["O", 0.4392, 0.2545, 0.9173], ["O", 0.7568, 0.3024, 0.2903], ["O", 0.5049, 0.4307, 0.3492], ["O", 0.6668, 0.517, 0.1931], ["O", 0.8539, 0.5311, 0.3638], ["Nb", 0.5913, 0.0612, 0.1645], ["Hf", 0.0021, 0.0007, 0.0268], ["O", 0.1114, 0.4513, 0.479], ["O", 0.1188, 0.0799, 0.6649], ["Hf", 0.968, 0.4537, 0.9547], ["O", 0.3438, 0.0569, 0.0671], ["O", 0.4856, 0.1786, 0.6821], ["Hf", 0.8099, 0.5342, 0.5254], ["Hf", 0.3691, 0.4036, 0.4785], ["O", 0.6776, 0.6587, 0.5249], ["Hf", 0.5013, 0.5335, 0.2107], ["Hf", 0.7204, 0.52, 0.8817], ["Hf", 0.8291, 0.2138, 0.8741], ["O", 0.6881, 0.8567, 0.3638], ["O", 0.5748, 0.0591, 0.9944], ["O", 0.283, 0.3274, 0.6036], ["O", 0.1246, 0.5064, 0.0087], ["Hf", 0.3104, 0.7134, 0.6212], ["O", 0.1077, 0.9684, 0.4483], ["O", 0.1396, 0.0964, 0.9504], ["Nb", 0.26, 0.4792, 0.1112], ["O", 0.8835, 0.1092, 0.4778], ["O", 0.5172, 0.6679, 0.0843], ["O", 0.2035, 0.5763, 0.6733], ["O", 0.8807, 0.3628, 0.5338], ["Hf", 0.8247, 0.546, 0.2005], ["O", 0.7379, 0.5427, 0.7107], ["O", 0.3494, 0.0527, 0.5221], ["O", 0.3218, 0.5748, 0.241], ["O", 0.5564, 0.2176, 0.1478], ["O", 0.5585, 0.59, 0.8355], ["O", 0.9349, 0.0719, 0.8926], ["O", 0.2344, 0.8674, 0.6593], ["Nb", 0.0726, 0.4884, 0.6412], ["O", 0.9562, 0.0958, 0.1617], ["O", 0.1327, 0.4638, 0.2328], ["O", 0.1704, 0.0435, 0.2462], ["O", 0.2745, 0.3264, 0.3518], ["O", 0.883, 0.8909, 0.0579], ["O", 0.5074, 0.7021, 0.3158]]}, "run_times": ["r²SCAN and HSE06 on the channel in our DFT code, 2 runs (3 to 12 atoms): 22 to 28 s each on 16 vCPUs (AMD EPYC, Intel Xeon).", "melt, quench and vibrations of the glass with PET-MAD, 6 runs (104 atoms): 2,087 to 2,902 s each on 4 vCPUs (AMD EPYC).", "r²SCAN relaxation of the glass in our DFT code, 6 runs (104 atoms): 132 to 905 s each on 16 vCPUs (AMD EPYC, Intel Xeon).", "levels of the glass in our DFT code, once with HSE06 and twice with dielectric-dependent PBE0, 6 runs (104 atoms): 396 to 592 s each on 16 vCPUs (AMD EPYC, Intel Xeon).", "melt and quench of the film with PET-MAD, 16 runs (119 atoms): 1,606 to 1,951 s each on 4 vCPUs (AMD EPYC).", "relaxation of the sheet on the film with PET-MAD and D3, 16 runs (155 atoms): 489 to 597 s each on 4 vCPUs (AMD EPYC).", "r²SCAN+rVV10 relaxation of the stack in our DFT code, 16 runs (155 atoms): 74 to 277 s each on 16 vCPUs (AMD EPYC, Intel Xeon)."]}